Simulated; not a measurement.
{"formula": "Ta2VB6", "space_group": "P6/mmm", "property": "electric field gradients and quadrupole couplings", "method": {"name": "r²SCAN", "program": "dft", "known_error": "In our tests on 74 crystals, none a known magnet or with a U, 83 quadrupole couplings lay typically 10% from the measured ones, but small ones can be far off, and in four salts with nearly degenerate d orbitals Fe's Mössbauer splittings were mostly 1.6 to 3 times too large."}, "notes": ["The gradients are for atoms at rest. Vzz is the tensor's principal value of largest size. A coupling is the size of eQVzz/h, for the isotope's tabulated quadrupole moment Q (Stone, IAEA, INDC(NDS)-0833, 2021).", "Spin–orbit coupling is left out, which can move the gradients at and beside Ta. In our tests it moved some heavy elements' by next to nothing, and Bi's in Bi₂Se₃ by over half.", "The gradients are those of the magnetic state, whose order, uneven filling of the orbitals or slight distortion can give a site a gradient or an asymmetry that the structure's symmetry forbids. Where it makes a site's atoms differ, the largest is given. An NQR line leaves out the hyperfine field of that order, which would split it.", "The remaining notes are on the crystal's structure and ground state.", "r²SCAN can give a metal moments that are too large, or that the real one lacks, and can choose the wrong order."], "caution": "Some of these results are doubtful; see the notes after them.", "values": {"sites": {"Ta": {"Vzz_1e21_V_per_m2": 11.1, "asymmetry": 0.0, "isotope": "181Ta", "quadrupole_coupling_size_MHz": 853, "highest_NQR_line_MHz": 183}, "V": {"Vzz_1e21_V_per_m2": -1.12, "asymmetry": 0.0, "isotope": "51V", "quadrupole_coupling_size_MHz": 1.41, "highest_NQR_line_MHz": 0.301}, "B": {"Vzz_1e21_V_per_m2": -0.25, "asymmetry": 0.4, "Vzz_axis": "at right angles to c", "isotope": "11B", "quadrupole_coupling_size_MHz": 0.242, "highest_NQR_line_MHz": 0.124}}}, "structure": {"cell": {"a": 5.281, "c": 3.276}, "sites": [["Ta", "2c", "1/3", "2/3", 0], ["V", "1a", 0, 0, 0], ["B", "6k", 0.3292, 0, 0.5]], "relaxed_in": "r²SCAN", "starting_structure": "a calculated one from the Alexandria database"}, "ground_state": {"method": "r²SCAN", "program": "dft", "energy_above_hull_meV_per_atom": 43, "magnetic_order": "ferromagnetic", "kind_of_order_is_decided_in_this_method": false}, "notes_on_the_results": {"notes": ["By Löwdin's projections, B's p orbital along the axis of Vzz holds 0.88 electrons, and the two across it 0.89 each on average. These counts move charge from anions to cations, so they compare only between sites with like neighbours, and to about 0.03 electron. In our tests an imbalance of under 0.2 electron followed the gradient poorly.", "At Ta and V, a coarser mesh of k-points may change the gradient by up to a quarter, or by 0.04 × 10²¹ V/m² where it is small.", "The remaining notes are on the crystal's structure and ground state.", "The magnetic order is undecided, since the lowest states are too close to rank with confidence."]}, "run_times": {"this_property": ["r²SCAN single point with electric field gradients, 2 runs (9 atoms, spin-polarised): 21 s (2,736 k-points) and 29 s (6,400 k-points) on 16 vCPUs (Intel Xeon).", "r²SCAN single point (9 atoms, 1,500 k-points, spin-polarised): 45 s on 4 vCPUs (Intel Xeon).", "Together these used 16 vCPU-minutes."]}}